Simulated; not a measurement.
{"formula": "Au2Zn", "space_group": "Cmcm", "property": "orbital make-up of the electronic states", "method": {"name": "r²SCAN, with Löwdin's projections of the states", "program": "our DFT code", "known_error": "In our tests on 61 crystals, our DFT code and VASP agreed within 0.05 eV on a centre and 1 point on a share nine times in ten, but another choice of orbitals often changes a share by 10 to 60% of itself, and typically moves a centre by 0.1 eV, or by 0.3 for an early metal's d and 0.7 for a metal's p."}, "notes": ["Our DFT code projects the states on free atoms' orbitals, made orthogonal by Löwdin's method, and our own script averages over energy, so counts and shares are approximate.", "A shell's centre is the mean energy of the middle 80% of its filled states, over all its element's atoms, and its marks are the means around their 10% and 90% points. Its count includes its share of the bonds, so a formally empty shell has one too.", "In our tests against measurement (in arXiv:1505.05245 and arXiv:2007.11150), r²SCAN put the d states of Zn and Cd 1.6 to 3.2 eV too high.", "Energies are from the Fermi level, and states are counted down to −12 eV, or −17 for Zn 3d. A shell may have gaps between its marks, so its centre is a mean and needn't be a level. Weight in a distant band can pull a mark far out, and the centre too.", "Densities of states are of both spins, and are converged to about 5%, except beside narrow peaks and in dips. Those at the Fermi level are averaged over about 0.1 eV, so beside a steep edge they take in its tail.", "These states are calculated without spin–orbit coupling, which would split Au 5d."], "caution": "Some of these results are doubtful; see the notes after them.", "structure": {"cell": {"a": 3.742, "b": 12.501, "c": 4.189}, "sites": [["Au", "4c", 0, 0.0751, 0.25], ["Au", "4c", 0, 0.7601, 0.25], ["Zn", "4c", 0, 0.4134, 0.25]], "relaxed_in": "r²SCAN", "starting_structure": "a guess, made by putting other elements into another crystal's structure, and relaxing or resizing it with learned potentials"}, "values": {"filled_shells": {"Au 5d": {"electrons_per_atom": 9.8, "centre_eV": -4.89, "lower_mark_eV": -6.9, "upper_mark_eV": -3.1}, "Zn 3d": {"electrons_per_atom": 10.0, "centre_eV": -7.86, "lower_mark_eV": -8.2, "upper_mark_eV": -6.8}}, "states_at_the_fermi_level_per_eV_per_atom": 0.23, "mean_states_per_eV_per_atom_in_ranges_from_the_fermi_level": {"−1.5 to 0 eV": 0.25, "−0.3 to 0 eV": 0.23, "0 to 0.3 eV": 0.23, "0 to 1.5 eV": 0.25}, "shares_at_the_fermi_level_percent": {"Au 5d": 18, "Zn 3d": 1, "the rest": 82}, "states_at_the_fermi_level_per_eV_per_atom_of_its_element": {"Au 5d": 0.06, "Zn 3d": 0.005}}, "ground_state": {"method": "r²SCAN", "program": "our DFT code", "energy_above_hull_meV_per_atom": 11, "magnetic_order": "none"}, "notes_on_the_results": {"notes": ["Within 1.5 eV of the Fermi level the density of states, per eV and atom and averaged over about 0.1 eV, is highest (0.29) at −1.40 eV. Within 1.5 eV of the Fermi level it is lowest (0.22) at +0.05 eV.", "The rest of the states lies in shells that aren't named, such as most elements' outer s, or in no orbital, as between the atoms. At the Fermi level it is so large that the named shells are a poor description. Most metals' empty p shells aren't projected on, so their neighbours' counts and shares take in part of that weight.", "The remaining notes are on the crystal's structure and ground state.", "Another structure of this formula, one built by analogy with a form of MgAu₂, in space group Immm, lies 6 meV per atom below the crystal."]}, "run_times": {"this_property": ["Our DFT code, r²SCAN single point with density of states (6 atoms, 900 k-points, 5,184-point k-mesh for the density of states): 24 s on 16 vCPUs (Intel Xeon)."]}}